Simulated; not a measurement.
{"formula": "LaRh2SnP", "space_group": "P4/nmm", "property": "optical response and colour of a metal", "method": {"name": "r²SCAN", "program": "dft", "known_error": "In our tests on 21 metals, its reflectance near 633 nm missed the measured one by 4 percentage points in the median, but by 19 to 28 in copper, TiN and AuAl₂, and in an earlier test by 38 in VN."}, "notes": ["The spectrum is that of independent particles, without local fields or spin–orbit coupling. The free electrons' damping isn't calculated, but taken as 0.1 eV. The transitions between bands are smeared by 0.1 eV, and their lifetimes, which would smooth peaks and dips, are left out.", "A reflectance is a flat surface's at normal incidence, and the colour is that of its mirror reflection in daylight. They and ε are means over polarisations. The film is free-standing and has that mean ε, and the sunlight is AM1.5G. The sphere is far smaller than the wavelength, and a value for a range is a mean over photon energy.", "r²SCAN misplaces the f levels of La, so the transitions from or to them are unreliable.", "The lowest plasmon is taken as the first energy at which ε₁ rises through zero with an ε₂ under 2, or under 5 if that zero is sharp. The strongest peak of energy loss can lie far higher. Over 8 eV ε₁ often grazes zero, so the plasmon can be many eV wide, and another zero could have counted. Its energy hasn't been tested against measurement."], "structure": {"origin_choice": 2, "cell": {"a": 4.182, "c": 10.822}, "sites": [["La", "2c", 0.25, 0.25, 0.2325], ["Rh", "2a", 0.75, 0.25, 0], ["Rh", "2c", 0.25, 0.25, 0.6661], ["Sn", "2b", 0.75, 0.25, 0.5], ["P", "2c", 0.25, 0.25, 0.8783]], "relaxed_in": "r²SCAN", "starting_structure": "a calculated one from the Open Quantum Materials Database"}, "values": {"unscreened_plasma_energy_of_free_electrons_eV": 3.76, "least_unscreened_plasma_energy_over_polarisations_eV": 3.26, "polarisation_of_plasmon_and_onset": "across c", "lowest_plasmon_eV": 14.32, "interband_onset_eV": null, "reflectance_percent": {"450 nm": 43, "550 nm": 47, "633 nm": 48, "650 nm": 49}, "permittivity_at_633_nm": {"ε1": 2.3, "ε2": 16}, "interband_ε2": {"0.5 eV": 41, "0.75 eV": 34, "1 eV": 33, "1.25 eV": 21, "1.5 eV": 16, "2 eV": 16, "3 eV": 11, "5 eV": 9.6}, "colour_CIELAB": {"L*": 74, "a*": 1, "b*": 4, "C*": 4}, "sunlight_absorbed_by_an_opaque_piece_percent": 47, "daylight_through_a_10_nm_film_percent": 30, "width_of_hyperbolic_range_eV": 0.0, "absorption_of_a_small_sphere_in_water_um2_per_um3": {"400 to 700 nm": 16, "700 to 1350 nm": 6.4}, "mean_interband_ε2_from_800_to_2500_nm": 29}, "ground_state": {"method": "r²SCAN", "program": "dft", "energy_above_hull_meV_per_atom": 20, "magnetic_order": "none"}, "notes_on_the_results": {"notes": ["The free electrons' plasma energy is 3.76 eV (4.0 across c and 3.3 along c). The plasmon is given for light polarised across c, where the crystal conducts best. That polarisation's ε₁ first rises through zero at 1.08 eV, but with an ε₂ of 18 that is too damped to count as a plasmon. The lowest zero that is sharp, or has little loss, is the plasmon at 14.32 eV.", "Up to 8 eV, the mean ε₂ of the transitions between bands has a local peak of 8.5 at 6.6 eV. For light polarised across c, the ε₂ of the transitions between bands is already over 1 at 0.3 eV, the lowest energy that is looked at, so no onset is given. A clear window, in which it stays under 1 just above the plasmon, is looked for only where the plasmon lies under 5 eV.", "At 633 nm, by axis, ε is 3.7 + 19i across c and −0.49 + 11i along c. Depending on the polarisation, it reflects 50% across c and 44% along c, a contrast of 6 points.", "The absorption of a small sphere of it in water has no strong, clear peak between 0.5 and 5 eV, but rises to 48 μm² per μm³ by 5 eV. The sphere's plasmon needs ε₁ near −3.5 and a small ε₂.", "From 1.08 eV to 1.98 eV, ε₁ is negative for one polarisation and positive for another, and that is the widest of several such stretches. But to count as hyperbolic it has to be larger in size than ε₂ in both, and no such range is 0.05 eV wide. Within that stretch it comes nearest at 1.64 eV, where ε is 7.3 + 19i across c and −5.4 + 13i along c."]}, "run_times": {"this_property": ["r²SCAN single point with independent-particle optics (10 atoms, 324 k-points, 162-point k-mesh for the optics, 166 bands, k·p interpolation between the k-points): 1.9 min on 4 vCPUs (AMD EPYC)."]}}